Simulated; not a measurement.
{"formula": "LaNi3Sn2", "space_group": "P-62m", "property": "Mössbauer parameters", "of": {"nucleus": "119Sn"}, "method": {"name": "r²SCAN", "program": "dft", "known_error": "In our tests its isomer shifts missed 27 measured ones by 0.12 mm/s on average, and its splittings were typically a quarter off, and too large for tin(II)."}, "notes": ["The parameters are for atoms at rest. Velocities are for the γ ray of 23.87 keV. The splitting has the sign of eQVzz, for the excited level's tabulated quadrupole moment Q of −132 mb (Stone, IAEA, INDC(NDS)-0833, 2021). A site's number counts its element's sites in the structure's order.", "The isomer shift is against CaSnO₃ or SnO₂, from the density at the nucleus by a straight line that is fitted to the measured shifts of 27 sites. How well it ranks similar crystals hasn't been tested.", "Spin–orbit coupling is left out, which can move the gradients at and beside Sn. In our tests it moved some heavy elements' by next to nothing, and Bi's in Bi₂Se₃ by over half."], "values": {"sites": {"Sn1": {"isomer_shift_mm_per_s": 1.59, "quadrupole_splitting_mm_per_s": 0.94, "Vzz_1e21_V_per_m2": -10.7, "asymmetry": 0.64, "Vzz_axis": "at right angles to c"}, "Sn2": {"isomer_shift_mm_per_s": 1.66, "quadrupole_splitting_mm_per_s": -1.69, "Vzz_1e21_V_per_m2": 20.3, "asymmetry": 0.06, "Vzz_axis": "at right angles to c"}}, "mean_isomer_shift_mm_per_s": 1.62}, "structure": {"cell": {"a": 9.397, "c": 4.318}, "sites": [["La", "1a", 0, 0, 0], ["La", "2d", "1/3", "2/3", 0.5], ["Ni", "3g", 0.2836, 0, 0.5], ["Ni", "6j", 0.1588, 0.7812, 0], ["Sn", "3f", 0.4553, 0, 0], ["Sn", "3g", 0.7369, 0, 0.5]], "relaxed_in": "r²SCAN", "starting_structure": "a guess, made by putting other elements into another crystal's structure, and relaxing or resizing it with learned potentials"}, "ground_state": {"method": "r²SCAN", "program": "dft", "energy_above_hull_meV_per_atom": 34, "magnetic_order": "none"}, "notes_on_the_results": {"notes": ["By Löwdin's projections, Sn1's valence shell holds 1.41 s and 3.13 p electrons, of which the p orbital along the axis of Vzz holds 1.11 electrons, and the two across it 1.01 each on average; Sn2's valence shell holds 1.40 s and 3.05 p electrons, of which the p orbital along the axis of Vzz holds 0.89 electrons, and the two across it 1.08 each on average. These counts move charge from anions to cations, so they compare only between sites with like neighbours, and to about 0.03 electron. In our tests an imbalance of under 0.2 electron followed the gradient poorly. In a few test crystals an s electron was worth about +3.6 mm/s of shift, and a p electron −0.4."]}, "run_times": {"this_property": ["r²SCAN single point with electric field gradients (18 atoms, 735 k-points): 22 s on 16 vCPUs (AMD EPYC).", "r²SCAN single point with electric field gradients (18 atoms, 324 k-points): 2.6 min on 4 vCPUs (Intel Xeon).", "r²SCAN single point (18 atoms, 324 k-points): 3.1 min on 4 vCPUs (Intel Xeon).", "Together these used 28 vCPU-minutes."]}}